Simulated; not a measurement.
{"formula": "Rb3AcBi2S6", "space_group": "C2/m", "property": "spin–orbit splittings at the band edges", "method": {"name": "r²SCAN with spin–orbit coupling", "program": "dft", "known_error": "In our tests on 11 semiconductors with no atom heavier than tellurium, r²SCAN's split-off energies were typically 5% under the measured ones (in Carrier and Wei, arXiv:cond-mat/0403409), while its gaps are usually too narrow, and its spin splittings have had only one test against measurement (Sakano et al., arXiv:1205.3005)."}, "notes": ["The bands, and so the gap, were made self-consistent with spin–orbit coupling, with no atom moved.", "The crystal has an inversion, which with time reversal keeps every level twofold, so no band's spins are split.", "Coordinates of k are in the reciprocal axes of the conventional cell.", "The remaining notes are on the crystal's structure and ground state.", "Without spin–orbit coupling, the gap in r²SCAN+rVV10 of a compound of Pb, Bi or Po can be far wider than the real one, as it is in PbTe and Bi₂Te₃.", "With spin–orbit coupling a gap in r²SCAN+rVV10 is usually too narrow, so it needn't be nearer the real one than the gap without."], "values": {"r²SCAN_gap_without_the_coupling_eV": 2.67, "r²SCAN_gap_with_the_coupling_eV": 2.01, "valence_top_at": "Γ", "conduction_bottom_at": "zone-boundary point k = (0, 0, 0.5)", "valence_spin_splitting_meV": 0, "valence_spin_splitting_coefficient_α_eV_Å": 0, "conduction_spin_splitting_meV": 0, "conduction_spin_splitting_coefficient_α_eV_Å": 0}, "structure": {"cell": {"a": 7.329, "b": 12.695, "c": 8.039, "beta": 107.72}, "sites": [["Rb", "2a", 0, 0, 0], ["Rb", "4g", 0, 0.3343, 0], ["Bi", "4h", 0, 0.1667, 0.5], ["Ac", "2d", 0, 0.5, 0.5], ["S", "4i", 0.2223, 0, 0.7043], ["S", "8j", 0.2412, 0.327, 0.7045]], "relaxed_in": "r²SCAN+rVV10", "starting_structure": "a calculated one from the Alexandria database"}, "ground_state": {"method": "r²SCAN+rVV10", "program": "dft", "energy_above_hull_meV_per_atom": 0, "magnetic_order": "none"}, "notes_on_the_results": {"notes": ["Without the coupling, neither edge is a threefold level that lies clear of the other bands, so no split-off energy is given."]}, "run_times": {"this_property": ["r²SCAN single point, 2 runs (12 atoms): 10 s (30 k-points) and 21 s (108 k-points) on 4 vCPUs (AMD EPYC).", "r²SCAN single point with band energies (12 atoms, 30 k-points, bands at 76 k-points): 13 s on 16 vCPUs (Intel Xeon).", "r²SCAN single point with band energies (12 atoms, 30 k-points, bands at 23 k-points): 18 s on 4 vCPUs (Intel Xeon).", "r²SCAN+SOC single point with band energies (12 atoms, 30 k-points, with a search for the band edges over many further k-points): 5.3 min on 16 vCPUs (Intel Xeon).", "Together these used 91 vCPU-minutes."]}}